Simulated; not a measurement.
{"formula": "Ba2Sr3InAl5", "space_group": "P-6m2", "property": "electric field gradients and quadrupole couplings", "method": {"name": "r²SCAN", "program": "dft", "known_error": "In our tests on 74 crystals, 83 quadrupole couplings of various elements lay typically 10% from the measured ones, and within 25% four times in five, though small ones can be far off."}, "notes": ["The gradients are for atoms at rest. Vzz is the tensor's principal value of largest size. A coupling is the size of eQVzz/h, for the isotope's tabulated quadrupole moment Q (Stone, IAEA, INDC(NDS)-0833, 2021). A site's number counts its element's sites in the structure's order.", "Spin–orbit coupling is left out, which can move the gradients at and beside In. In our tests it moved some heavy elements' by next to nothing, and Bi's in Bi₂Se₃ by over half."], "values": {"sites": {"Ba": {"Vzz_1e21_V_per_m2": -3.36, "asymmetry": 0.0, "isotope": "137Ba", "quadrupole_coupling_size_MHz": 19.2, "highest_NQR_line_MHz": 9.58}, "Sr1": {"Vzz_1e21_V_per_m2": -1.69, "asymmetry": 0.0, "isotope": "87Sr", "quadrupole_coupling_size_MHz": 12.5, "highest_NQR_line_MHz": 2.08}, "Sr2": {"Vzz_1e21_V_per_m2": 0.79, "asymmetry": 0.0, "isotope": "87Sr", "quadrupole_coupling_size_MHz": 5.84, "highest_NQR_line_MHz": 0.974}, "In": {"Vzz_1e21_V_per_m2": 4.67, "asymmetry": 0.0, "isotope": "115In", "quadrupole_coupling_size_MHz": 87.2, "highest_NQR_line_MHz": 14.5}, "Al1": {"Vzz_1e21_V_per_m2": -0.61, "asymmetry": 0.0, "Vzz_axis": "along c", "isotope": "27Al", "quadrupole_coupling_size_MHz": 2.15, "highest_NQR_line_MHz": 0.644}, "Al2": {"Vzz_1e21_V_per_m2": -1.24, "asymmetry": 0.27, "Vzz_axis": "along c", "isotope": "27Al", "quadrupole_coupling_size_MHz": 4.38, "highest_NQR_line_MHz": 1.3}}}, "structure": {"cell": {"a": 5.942, "c": 11.029}, "sites": [["Ba", "2g", 0, 0, 0.1979], ["Sr", "1c", "1/3", "2/3", 0], ["Sr", "2i", "2/3", "1/3", 0.3305], ["In", "1e", "2/3", "1/3", 0], ["Al", "2h", "1/3", "2/3", 0.3151], ["Al", "3k", 0.1593, 0.8407, 0.5]], "relaxed_in": "r²SCAN", "starting_structure": "a calculated one from the Open Quantum Materials Database"}, "ground_state": {"method": "r²SCAN", "program": "dft", "energy_above_hull_meV_per_atom": 0, "magnetic_order": "none"}, "notes_on_the_results": {"notes": ["By Löwdin's projections, Al1's p orbital along the axis of Vzz holds 0.79 electrons, and the two across it 0.74 each on average; Al2's p orbital along the axis of Vzz holds 0.77 electrons, and the two across it 0.71 each on average. These counts move charge from anions to cations, so they compare only between sites with like neighbours, and to about 0.03 electron. In our tests an imbalance of under 0.2 electron followed the gradient poorly.", "At Ba, Sr1, Sr2 and In, a coarser mesh of k-points may change the gradient by up to a quarter, or by 0.04 × 10²¹ V/m² where it is small."]}, "run_times": {"this_property": ["r²SCAN single point with electric field gradients (11 atoms, 726 k-points): 13 s on 16 vCPUs (AMD EPYC).", "r²SCAN single point with electric field gradients (11 atoms, 405 k-points): 21 s on 4 vCPUs (AMD EPYC).", "r²SCAN single point (11 atoms, 405 k-points): 30 s on 4 vCPUs (AMD EPYC).", "Together these used 6.9 vCPU-minutes."]}}